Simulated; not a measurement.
{"formula": "Ta2NiIr", "space_group": "P4/mmm", "property": "Mössbauer parameters", "of": {"nucleus": "193Ir"}, "method": {"name": "r²SCAN", "program": "dft", "known_error": "These runs use's own PAW data, which differ from the ground state's."}, "notes": ["Spin–orbit coupling is left out, which can move the gradients at and beside Ta and Ir. In our tests it moved some heavy elements' by next to nothing, and Bi's in Bi₂Se₃ by over half."], "values": {"sites": {"Ir": {"isomer_shift_mm_per_s": 1.51, "quadrupole_splitting_mm_per_s": -1.66, "Vzz_1e21_V_per_m2": -10.7, "asymmetry": 0, "Vzz_axis": "along c"}}}, "structure": {"cell": {"a": 3.935, "c": 3.866}, "sites": [["Ta", "2e", 0, 0.5, 0.5], ["Ni", "1a", 0, 0, 0], ["Ir", "1c", 0.5, 0.5, 0]], "relaxed_in": "r²SCAN", "starting_structure": "a calculated one from the Alexandria database"}, "ground_state": {"method": "r²SCAN", "program": "dft", "energy_above_hull_meV_per_atom": 104, "magnetic_order": "none"}, "notes_on_the_results": {"notes": ["The parameters are for atoms at rest. Velocities are for the γ ray of 73 keV. The splitting has the sign of eQVzz, for the ground level's tabulated quadrupole moment Q of +751 mb (Stone, IAEA, INDC(NDS)-0833, 2021).", "By Löwdin's projections in the DFT code, Ir's d orbitals hold 7.93 electrons, and dxy + dx²−y² − (dxz + dyz)/2 − dz² is +0.02, with z along the axis of Vzz. These counts move charge from anions to cations, so they compare only between sites with like neighbours, and to about 0.03 electron. A positive imbalance makes Vzz more positive, but uneven p orbitals, which aren't counted, often outweigh it.", "The isomer shift is against Ir metal, from the density at the nucleus by a straight line that is fitted to the measured shifts of 7 sites. So few sites make the known error itself unsure, and five of them are complex ions, which we calculated in salts of our own choice."]}, "run_times": {"this_property": ["r²SCAN single point with electric field gradients (4 atoms, 16,000 k-points): 86 s on 4 vCPUs (Intel Xeon).", "r²SCAN single point with electric field gradients on a coarser k-mesh as a check (4 atoms, 6,300 k-points): 98 s on 4 vCPUs (Intel Xeon).", "r²SCAN single point (4 atoms, 3,528 k-points): 41 s on 4 vCPUs (Intel Xeon).", "Together these used 15 vCPU-minutes."]}}